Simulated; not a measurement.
{"formula": "Er2Co7B3", "space_group": "P6/mmm", "property": "Bader charges", "method": {"name": "r²SCAN, with Bader's analysis of the density", "program": "our DFT code", "known_error": "In our tests on ten compounds of lanthanides with 4f in the core, our DFT code's charge on the lanthanide was 0.03 to 0.08 e higher than VASP's, and no other element's differed by more."}, "notes": ["A Bader charge is not an oxidation state: in a salt it's usually smaller, and in an alloy it also counts how the atoms share the space.", "Our own script averages the atoms' charges, and gives any maximum of the density on a bond between two like atoms of a non-metal or metalloid to those atoms.", "Electrons between the atoms, as in an electride, count as an atom's unless the density has a maximum there.", "The remaining notes are on the crystal's structure and ground state.", "Er is calculated as trivalent, with its 4f electrons held in the core, so their moment and levels are left out. Its PAW file is pslibrary's, regenerated with an added f projector that was set by agreement with VASP.", "r²SCAN puts the magnetic metals Cr, Fe and Co too low in energy beside many of their compounds, so one that has been made can seem unstable, most of all where that element is among its competing phases.", "r²SCAN can give a metal moments that are too large, or that the real one lacks, and can choose the wrong order."], "caution": "The crystal's structure or ground state is in some doubt; see the notes after the results.", "structure": {"cell": {"a": 4.994, "c": 12.578}, "sites": [["Er", "1a", 0, 0, 0], ["Er", "1b", 0, 0, 0.5], ["Er", "2e", 0, 0, 0.2637], ["Co", "2c", "1/3", "2/3", 0], ["Co", "6i", 0.5, 0, 0.1532], ["Co", "6i", 0.5, 0, 0.385], ["B", "2d", "1/3", "2/3", 0.5], ["B", "4h", "1/3", "2/3", 0.2705]], "relaxed_in": "r²SCAN", "starting_structure": "a calculated one from the Materials Project"}, "values": {"mean_charges_e": {"Er": 1.56, "Co": -0.24, "B": -0.48}, "mean_basin_volumes_Å3": {"Er": 13.9, "Co": 11.9, "B": 8.2}}, "ground_state": {"method": "r²SCAN", "program": "our DFT code", "energy_above_hull_meV_per_atom": 26, "magnetic_order_without_4f_moments": "ferromagnetic", "kind_of_order_is_decided_in_this_method": false}, "notes_on_the_results": {"notes": ["The remaining notes are on the crystal's structure and ground state.", "The magnetic order is undecided, since the lowest states are too close to rank with confidence."]}, "run_times": {"this_property": ["Our DFT code, r²SCAN single point with Bader charges (24 atoms, 400 k-points, spin-polarised): 74 s on 16 vCPUs (AMD EPYC)."]}}